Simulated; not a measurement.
{"formula": "Rb3Ca2PaSe6", "space_group": "C2/m", "property": "orbital make-up of the electronic states", "method": {"name": "r²SCAN+rVV10, with Löwdin's projections of the states", "program": "our DFT code", "known_error": "In our tests on 61 crystals, our DFT code and VASP agreed within 0.05 eV on a centre and 1 point on a share nine times in ten, but another choice of orbitals often changes a share by 10 to 60% of itself, and typically moves a centre by 0.1 eV, or by 0.3 for an early metal's d and 0.7 for a metal's p."}, "notes": ["Our DFT code projects the states on free atoms' orbitals, made orthogonal by Löwdin's method, and our own script averages over energy, so counts and shares are approximate.", "A shell's centre is the mean energy of the middle 80% of its filled states, over all its element's atoms, and its marks are the means around their 10% and 90% points. Its count includes its share of the bonds, so a formally empty shell has one too.", "Energies are from the valence-band top, and states are counted down to −12 eV, or −17 for Rb 4p, Pa 6d and Se 4p. A shell may have gaps between its marks, so its centre is a mean and needn't be a level. Weight in a distant band can pull a mark far out, and the centre too.", "In reality the 5f states of Pa are much changed by spin–orbit coupling and by correlation, which are left out, so their figures are only a rough guide.", "The shares of the highest filled and the lowest empty state are means over any states that are degenerate with them. Those within 0.3 eV can differ, since a flatter band nearby can outweigh that state.", "The rest of the states lies in shells that aren't named, such as most elements' outer s, or in no orbital, as between the atoms. Most metals' empty p shells aren't projected on, so their neighbours' counts and shares take in part of that weight.", "The empty d shell of Ca is projected on for the shares, and not for the counts.", "The d shells of Ca and Pa are wide enough to take in part of the neighbours' states, so their weight in the filled states can be too high.", "These states are calculated without spin–orbit coupling, which would split Rb 4p and Se 4p.", "The remaining notes are on the crystal's structure and ground state.", "Few compounds of Pa have been made, so a missing competing phase is likelier than usual.", "The gap in r²SCAN+rVV10 is typically 20 to 30% too narrow, by our tests.", "With spin–orbit coupling a gap in r²SCAN+rVV10 is usually too narrow, so it needn't be nearer the real one than the gap without."], "values": {"filled_shells": {"Rb 4p": {"electrons_per_atom": 6.0, "centre_eV": -10.09, "lower_mark_eV": -10.6, "upper_mark_eV": -9.9}, "Pa 6d": {"electrons_per_atom": 2.8, "centre_eV": null, "lower_mark_eV": null, "upper_mark_eV": -1.2}, "Pa 5f": {"electrons_per_atom": 1.7, "centre_eV": -0.55, "lower_mark_eV": -1.8, "upper_mark_eV": -0.2}, "Se 4p": {"electrons_per_atom": 5.0, "centre_eV": -1.01, "lower_mark_eV": -2.1, "upper_mark_eV": -0.2}}, "shares_within_0.3_eV_of_the_valence_band_top_percent": {"Se 4p": 87, "Pa 5f": 6, "Ca 3d": 4, "the rest": 2}, "shares_within_0.3_eV_of_the_conduction_band_bottom_percent": {"Pa 5f": 93, "Se 4p": 3, "Ca 3d": 1, "the rest": 2}, "shares_of_the_highest_filled_state_percent": {"Se 4p": 95, "Ca 3d": 1, "the rest": 3}, "shares_of_the_lowest_empty_state_percent": {"Pa 5f": 97, "Ca 3d": 2, "the rest": 1}}, "structure": {"cell": {"a": 7.386, "b": 12.78, "c": 8.236, "beta": 107.31}, "sites": [["Rb", "2a", 0, 0, 0], ["Rb", "4g", 0, 0.3268, 0], ["Ca", "4h", 0, 0.166, 0.5], ["Pa", "2d", 0, 0.5, 0.5], ["Se", "4i", 0.2529, 0, 0.7002], ["Se", "8j", 0.2233, 0.3425, 0.6975]], "relaxed_in": "r²SCAN+rVV10", "starting_structure": "a calculated one from the Alexandria database"}, "ground_state": {"method": "r²SCAN+rVV10", "program": "our DFT code", "energy_above_hull_meV_per_atom": 0, "magnetic_order": "none"}, "notes_on_the_results": {"notes": ["Part of Pa 6d lies far down, among the s bands, which pull its lower mark down to −11.3 eV, and can pull its centre too, which comes out at −3.12 eV, so neither is given as a value.", "The highest energy at which Rb 4p holds most of the states is −9.64 eV, and the next band begins 7.05 eV above that."]}, "run_times": {"this_property": ["Our DFT code, r²SCAN+rVV10 single point with density of states, 2 runs (12 atoms, 4×4×4 k-mesh, 567-point k-mesh for the density of states): 41 to 46 s each on 16 vCPUs (AMD EPYC).", "Of these, the runs added for the analysis of the shells (methods run: r²SCAN+rVV10) used 11 vCPU-minutes.", "Of these, the runs added for the analysis of the band edges (methods run: r²SCAN+rVV10) used 12 vCPU-minutes.", "A calculation may also rest on runs that weren't added for it."]}}